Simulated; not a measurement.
{"material": "A free film of rutile (P4₂/mnm) TiO2 with (110) faces, 4 layers of cations thick, in a 2×1 cell, at its crystal's own lattice, with 1 × (O replaced by 2 F) on each face of the cell", "series": ["A free film of rutile (P4₂/mnm) TiO2 with (110) faces, 4 layers of cations thick, in a 2×1 cell, at its crystal's own lattice, with both faces ended alike. What changes is the ending.", "A free film of a compound in the phase rutile (P4₂/mnm) with (110) faces, 4 layers of cations thick, in a 2×1 cell, at its crystal's own lattice, with 1 × (O replaced by 2 F) on each face of the cell. What changes is the compound.", "A free film of rutile (P4₂/mnm) TiO2 with (110) faces, 4 layers of cations thick, in a 2×1 cell, at its crystal's own lattice, with n × (O replaced by 2 F) on each face of the cell. What changes is the number n."], "method": "Plane-wave PAW DFT in VASP 6.6.1, with static nuclei and a 600 eV cutoff, on a neutral periodic film of Ti16O30F4 with 14 Å of vacuum and a dipole correction. It was cut from the crystal's r²SCAN+rVV10 structure (indexed on a cell of 4.584, 4.584 and 2.951 Å at 90.0°, 90.0° and 90.0°), with a face of 5.901 × 6.483 Å at 90.0°. Energies are on a 2×1 k-mesh that is shifted off Γ. Levels are on a 2×2 one with Γ, which can miss a band's edge, and so are HSE06's energies, as differences from r²SCAN+rVV10's. One-shot HSE06 is HSE06's energy and levels on r²SCAN+rVV10's orbitals, without self-consistency. There is no vibrational energy, substrate or electrode. The learned potential PET-MAD, with an electrostatic term of ours, relaxed 429 arrangements of a face on 1 cut of the crystal, with the inside held, and then 48 whole films. With its steps, r²SCAN+rVV10 relaxed 3 structures, and this is the lowest that keeps the phase. The others ended +0.05 and +0.13 eV from it. No larger cell was searched, and no other phase unless the film fell into it. Its cations were cut only as they can be in the face's smallest cell. Every atom was free, with no symmetry. The other functionals' values are single points on that structure and on its crystal's. By our own marks, a film keeps its phase if at most a twentieth of its middle layers' bonds break, as few are new, and as vectors they lie within 0.35 Å of the crystal's on average. A bond that moves by over 1.2 Å counts as broken.", "known_errors": ["We have no measured energy for this sort of ending.", "The crystals' ionisation energies in HSE06, one-shot or self-consistent, against 9 from photoemission on oxides and GaN: 7% off on average (our mark is 10%), and 3 are too large in size; the changes between them are 71% off (mark 50%), and 24 of 27 go the right way. This missed our marks.", "A search with twice the effort, from another seed, found a lower form, by over 0.02 J/m², in 3 of 34 films with an ending or moved ions that keep their phase. The largest gain was 0.09 J/m², or 8% of their mean surface energy.", "The records give the forms so found, but a film with no such start may have missed as much.", "In PBEsol, Quantum ESPRESSO's energies for each area differ from VASP's by 1.1% on average, in 82 of our bare films.", "On average over the 83 of our bare TiO2 films that had both, one-shot HSE06 differs from self-consistent HSE06 by 1.2% in the energy for each area, -0.04 eV (-0.4%) in the ionisation energy and +0.40 eV (+10.1%) in the gap.", "All these functionals put the anatase, brookite and α-PbO₂-type crystals under rutile, but calorimetry has the first two 27 and 7 meV per cation over it (Ranade et al., 2002), so comparisons of TiO2's phases are biased against rutile."], "thickness_at_the_crystal's_density_nm": 1.3, "r²SCAN+rVV10_phase": "Of the 60 bonds that its middle has as cut, it has broken 0, and it has made 0 new. As vectors they lie 0.12 Å from the crystal's. The coordination there is 5.8. So it keeps its phase.", "energies": {"about": "The film's energy over that of its crystal and the gases, for the area of its two faces, so it's their mean. The cell takes up 4 HF and gives off 2 H2O, as free molecules at 0 K.", "surface_energy_J_per_m2": {"r²SCAN+rVV10": 0.168, "r²SCAN": -0.033, "PBEsol": -0.035, "LDA": 0.103, "one-shot HSE06": -0.091, "HSE06": -0.084}, "the_compound's_usual_phase": "rutile (P4₂/mnm)", "the_film's_energy_over_that_phase's_crystal_and_the_gases_meV_per_cation": {"r²SCAN+rVV10": 50.1, "r²SCAN": -9.8, "PBEsol": -10.5, "LDA": 30.8, "one-shot HSE06": -27.1, "HSE06": -25.1}, "coverage": "2.61 × (O replaced by 2 F) per nm²", "energy_of_the_change_from_the_bare_film_eV": {"for": "each (O replaced by 2 F)", "r²SCAN+rVV10": -1.59, "r²SCAN": -1.505, "PBEsol": -1.334, "LDA": -1.593, "one-shot HSE06": -1.322, "HSE06": -1.341, "methods_agree_on_the_sign": "yes"}}, "r²SCAN+rVV10_stress": {"about": "The film's stress beyond its crystal's, as the mean of its two faces. It's positive where a face would shrink, and x is along the cell's first axis.", "surface_stress_N_per_m": {"xx": 1.05, "yy": 1.51, "xy": 0.0}}, "levels_eV": {"the_top's_vacuum_over_the_bottom's": {"r²SCAN+rVV10": 0.0, "r²SCAN": 0.0, "PBEsol": 0.0, "LDA": 0.0, "HSE06": 0.0}, "about_the_edges": "Against the vacuum beside each face. The film's own edges are its last filled and first empty levels, wherever in the film they lie. The crystal's edges are those of the bulk, placed by the mean potential at the middle layers' cations, so they leave out surface states and confinement.", "the_film's_own_edges": {"r²SCAN+rVV10": {"top": {"ionisation_energy": 8.31, "electron_affinity": 5.83}, "bottom": {"ionisation_energy": 8.31, "electron_affinity": 5.83}, "gap": 2.47}, "one-shot HSE06": {"top": {"ionisation_energy": 9.0, "electron_affinity": 4.91}, "bottom": {"ionisation_energy": 9.0, "electron_affinity": 4.91}, "gap": 4.09}, "HSE06": {"top": {"ionisation_energy": 9.1, "electron_affinity": 5.44}, "bottom": {"ionisation_energy": 9.1, "electron_affinity": 5.44}, "gap": 3.66}}, "the_crystal's_edges": {"r²SCAN+rVV10": {"top": {"ionisation_energy": 8.08, "electron_affinity": 5.88}, "bottom": {"ionisation_energy": 8.08, "electron_affinity": 5.88}, "gap": 2.2}, "one-shot HSE06": {"top": {"ionisation_energy": 8.75, "electron_affinity": 4.95}, "bottom": {"ionisation_energy": 8.75, "electron_affinity": 4.95}, "gap": 3.81}, "HSE06": {"top": {"ionisation_energy": 8.85, "electron_affinity": 5.48}, "bottom": {"ionisation_energy": 8.85, "electron_affinity": 5.48}, "gap": 3.37}}, "change_in_the_crystal's_ionisation_energy_from_the_bare_film_as_the_faces'_mean": {"r²SCAN+rVV10": 0.61, "one-shot HSE06": 0.6, "HSE06": 0.64, "methods_agree_on_the_sign": "yes"}}, "r²SCAN+rVV10_structure": {"about": "Coordinations are Hoppe's effective ones, with their weighted bond lengths. An anion's charge is Bader's, with its hydrogens'. A face's anions are those down to 1.2 Å under its outer layer of cations.", "space_group_within_0.05_A": "P2_1/m", "its_cut_leaves_two_like_faces": true, "the_crystal": {"coordination": 6.0, "bond_A": 1.954, "bader_charge_e": 2.37, "anions": ["8 O on 3 cations at 1.95 Å, -1.19 e"]}, "layers_of_cations_from_the_top": {"coordination": [5.3, 5.8, 5.8, 5.3], "bond_A": [1.92, 1.947, 1.947, 1.92], "bader_charge_e": [2.35, 2.35, 2.35, 2.35]}, "spacings_between_them_A": [3.299, 3.277, 3.3], "their_changes_from_the_crystal's_percent": [1.8, 1.1, 1.8], "each_face's_anions_and_any_foreign_ones_inside": {"top": ["1 F on 1 cation at 1.75 Å, -0.58 e", "1 F on 2 cations at 1.98 Å, -0.71 e", "1 O on 2 cations at 1.81 Å, -0.98 e", "4 O on 3 cations at 1.97 Å, -1.20 e"], "bottom": ["1 F on 1 cation at 1.75 Å, -0.58 e", "1 F on 2 cations at 1.98 Å, -0.71 e", "1 O on 2 cations at 1.81 Å, -0.98 e", "4 O on 3 cations at 1.97 Å, -1.20 e"]}, "cell_A": [[5.901, 0.0, 0.0], [0.0, 6.483, 0.0], [0.0, 0.0, 27.8]], "fractional_positions": {"F": "0.0053 0.5048 0.7486; 0.5045 0.0034 0.7222; 0.0041 0.4981 0.2778; 0.5044 0.9963 0.2514", "O": "0.0045 0.0032 0.7204; 0.7490 0.3105 0.6795; 0.2600 0.3105 0.6795; 0.7488 0.6967 0.6792; 0.2601 0.6967 0.6792; 0.0044 0.0038 0.6314; 0.5045 0.0038 0.6311; 0.0043 0.5023 0.6039; 0.5044 0.5020 0.6038; 0.2547 0.8067 0.5593; 0.7541 0.8067 0.5593; 0.2544 0.1980 0.5589; 0.7541 0.1980 0.5589; 0.0044 0.5025 0.5126; 0.5043 0.5023 0.5124; 0.0043 0.0000 0.4876; 0.5042 0.9998 0.4873; 0.2541 0.3043 0.4411; 0.7544 0.3043 0.4411; 0.7544 0.6956 0.4406; 0.2539 0.6956 0.4406; 0.0042 0.0001 0.3962; 0.5042 0.0000 0.3960; 0.0042 0.4978 0.3689; 0.5041 0.4978 0.3686; 0.7598 0.8047 0.3208; 0.2484 0.8048 0.3207; 0.7596 0.1910 0.3204; 0.2485 0.1910 0.3204; 0.5041 0.4983 0.2795", "Ti": "0.0044 0.5040 0.6856; 0.2391 0.0038 0.6786; 0.7699 0.0037 0.6786; 0.5044 0.5033 0.6675; 0.5043 0.0026 0.5652; 0.2417 0.5030 0.5575; 0.7671 0.5029 0.5574; 0.0043 0.0028 0.5555; 0.5040 0.5001 0.4445; 0.2668 0.9998 0.4425; 0.7415 0.9999 0.4425; 0.0040 0.4996 0.4347; 0.0041 0.9982 0.3324; 0.7387 0.4977 0.3213; 0.2696 0.4977 0.3213; 0.5041 0.9975 0.3144"}}, "run_times": ["a crystal's r²SCAN+rVV10 relaxation in VASP, with steps from PET-MAD (6 atoms): 218 s on 8 vCPUs (AMD EPYC).", "a search of the faces with the learned potential PET-MAD, 5 runs (24 to 50 atoms): 127 to 359 s each on 16 vCPUs (AMD EPYC, Intel Xeon).", "a film's r²SCAN+rVV10 relaxation in VASP, with steps from PET-MAD (24 atoms): 396 s on 8 vCPUs (Intel Xeon).", "a film's r²SCAN+rVV10 relaxation in VASP, with steps from PET-MAD, 3 runs (50 atoms): 815 to 1,953 s each on 16 vCPUs (AMD EPYC, Intel Xeon).", "relaxations with the learned potential PET-MAD (50 atoms): 33 s on 8 vCPUs (Intel Xeon).", "a film's single points in VASP, in r²SCAN+rVV10, r²SCAN, PBEsol and the LDA, with Bader's charges by critic2 (50 atoms): 788 s on 16 vCPUs (AMD EPYC).", "a film's one-shot HSE06 single point in VASP, after one in r²SCAN+rVV10, 2 runs (24 to 50 atoms): 349 to 828 s each on 16 vCPUs (AMD EPYC).", "a film's HSE06 single point in VASP, after one in r²SCAN+rVV10 (50 atoms): 10,182 s on 32 vCPUs (AMD EPYC).", "a crystal's single points in VASP, in r²SCAN+rVV10, r²SCAN, PBEsol and the LDA, with Bader's charges by critic2, 3 runs (6 to 12 atoms): 115 to 170 s each on 8 vCPUs (AMD EPYC).", "a crystal's one-shot HSE06 single point in VASP, after one in r²SCAN+rVV10, 3 runs (6 to 12 atoms): 105 to 351 s each on 8 vCPUs (AMD EPYC).", "a crystal's HSE06 single point in VASP, after one in r²SCAN+rVV10, 2 runs (6 to 12 atoms): 1,236 to 2,568 s each on 16 vCPUs (AMD EPYC).", "a crystal's HSE06 single point in VASP, after one in r²SCAN+rVV10 (6 atoms): 2,179 s on 32 vCPUs (AMD EPYC).", "a film's single points in VASP, in r²SCAN+rVV10, r²SCAN, PBEsol and the LDA, with Bader's charges by critic2 (24 atoms): 628 s on 8 vCPUs (AMD EPYC).", "a film's HSE06 single point in VASP, after one in r²SCAN+rVV10 (24 atoms): 3,894 s on 16 vCPUs (AMD EPYC).", "a molecule's r²SCAN+rVV10 relaxation in VASP, and its single points in the other functionals, 2 runs (2 to 3 atoms): 457 to 496 s each on 16 vCPUs (AMD EPYC)."]}